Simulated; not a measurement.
{"material": "amorphous B₅₈H₃₃Si₉ at 1.526 g/cm³", "family": "covalent amorphous films", "design": {"base": "B", "second": "Si", "second_percent": 9, "third": "H", "third_percent": 33, "fourth": null, "fourth_percent": 0, "packing": 74}, "nominal_atomic_percent": {"B": 58.0, "H": 33.0, "Si": 9.0}, "method": "One cell of this glass, which learned potentials quenched from the melt and DFT then relaxed. One cell's values scatter about the glass's. Springs hindered gas molecules from forming while it was hot, and where there is Si they also hinder any O from bonding to C or H. The density is an input. So fast a quench leaves far more dangling bonds than a real film has, and the composition may really crystallise or unmix. VASP then calculated the cells in r²SCAN+rVV10 at one k-point, without spin. A cell counts as relaxed if no force is over 0.15 eV/Å. A learned potential proposes how the ions follow a strain or a field, and directions in which it slides are pinned. That can leave one cell's modulus a fifth too high. The moduli are Voigt's averages, an upper bound. Neighbours are counted within 0.4 Å of the sum of their covalent radii but not across four-membered rings, and their means are over the atoms other than hydrogen. The mean bond length averages each kind of bond's median, and leaves out bonds to hydrogen. The formation energy is from the elements' crystals and molecules, whose runs had their own cutoff and k-meshes, with no correction. The electrons' responses are plain r²SCAN's. The spectrum is of independent electrons on a finer mesh, with the empty bands raised by HSE06's shift. The index is at 633 nm, from ε∞ in a finite field, with that spectrum's dispersion. A defect's absorption can pull a cell's index below √ε∞.", "check_against_measurements": {"summary": "Against measurements on deposited films, at their measured densities, this method's mean error, and its root-mean-square error in a change, were: Young's modulus 15% high and 31% (9 cases, and 4 with no value); index 31% high and 76% (10 cases, and 7 with no value); dielectric constant κ 4% low and 23% (13 cases, and 1 with no value). Over amorphous materials of all sorts, they were 1% high and 2% for 50 bond lengths, and 1% high and 13% for 53 coordination numbers. The index did no better than predicting no change. No formation energy or thermal conductivity was compared.", "properties": {"Young's modulus": {"bar": "missed, with an error in a change of 31%, against a bar of 22% and 143% for predicting no change", "least_change_taken_as_resolved": "37%"}, "dielectric constant κ": {"bar": "missed, with an error in a change of 23%, against a bar of 15% and 40% for predicting no change", "least_change_taken_as_resolved": "27%"}, "mean bond length": {"bar": "missed, with an error in a change of 2.7% among films, against a bar of 2% and 22% for predicting no change", "least_change_taken_as_resolved": "4%"}, "mean coordination number": {"bar": "missed, with an error in a change of 13% (15% among films), against a bar of 10% and 69% for predicting no change", "least_change_taken_as_resolved": "17%"}}, "failed": {"refractive index": "an error in a change of 76%, against a bar of 3.5% and 18% for predicting no change"}}, "atoms_in_the_cell": {"B": 75, "H": 43, "Si": 11}, "density_g_per_cm3": 1.526, "youngs_modulus_gpa": 63.776, "mean_coordination": 5.651, "mean_bond_length_angstrom": 1.847, "formation_energy_ev_per_atom": 0.05, "pressure_gpa": -2.535, "bulk_modulus_gpa": 31.423, "shear_modulus_gpa": 27.449, "failures": [], "structure_from_the_learned_potential": {"cubic_cell_side_angstrom": 10.817, "positions_angstrom": {"B": [[0.458, 7.918, 6.453], [2.219, 10.749, 0.259], [3.727, 4.148, 4.158], [8.413, 10.001, 4.544], [2.665, 2.875, 7.171], [0.203, 7.344, 4.76], [1.899, 3.736, 4.427], [3.196, 4.542, 6.939], [0.42, 9.281, 5.18], [10.028, 6.626, 6.557], [8.919, 4.783, 9.859], [1.719, 3.942, 6.212], [1.899, 2.038, 3.978], [7.312, 4.706, 0.072], [1.013, 9.394, 0.632], [9.992, 8.108, 7.609], [1.577, 10.428, 1.906], [7.608, 9.046, 5.93], [4.639, 2.787, 3.351], [9.542, 3.887, 1.918], [8.081, 6.526, 4.321], [1.774, 7.8, 0.865], [5.004, 10.353, 1.483], [8.308, 7.7, 7.077], [8.974, 9.47, 7.1], [5.883, 3.637, 5.935], [4.519, 4.842, 5.678], [4.455, 3.2, 7.088], [2.761, 5.0, 5.305], [2.713, 7.88, 2.316], [9.734, 2.008, 1.499], [1.678, 2.206, 5.755], [9.7, 6.094, 4.82], [4.203, 8.658, 10.1], [1.18, 8.739, 2.277], [9.853, 10.44, 5.71], [9.023, 9.0, 3.195], [2.803, 1.007, 4.965], [3.372, 1.384, 3.314], [4.583, 1.209, 4.751], [9.22, 2.833, 7.132], [7.665, 4.259, 1.725], [5.424, 1.987, 6.181], [7.264, 7.355, 5.641], [10.263, 4.699, 0.361], [7.971, 2.001, 9.834], [8.742, 5.302, 0.834], [9.094, 2.931, 5.309], [9.755, 1.912, 10.386], [8.288, 1.502, 0.662], [8.989, 3.106, 8.889], [5.473, 4.174, 4.295], [3.491, 10.28, 9.889], [10.767, 3.066, 0.627], [5.146, 8.712, 0.765], [10.759, 8.608, 3.476], [7.067, 2.909, 0.474], [7.473, 3.64, 9.563], [2.396, 8.908, 10.355], [5.107, 10.122, 10.544], [3.972, 0.465, 0.423], [10.717, 9.515, 6.905], [5.9, 2.487, 4.609], [2.906, 3.082, 3.043], [10.384, 3.602, 9.819], [3.341, 0.109, 2.099], [4.197, 8.892, 2.284], [8.188, 2.614, 2.029], [10.08, 10.149, 4.009], [3.495, 8.137, 0.794], [8.418, 6.116, 6.011], [7.589, 8.399, 4.226], [2.623, 9.494, 2.965], [3.687, 1.558, 6.44], [9.625, 7.266, 3.531]], "H": [[4.11, 1.637, 0.274], [2.612, 3.504, 1.977], [7.421, 1.118, 9.258], [5.896, 0.008, 2.117], [1.589, 0.809, 10.573], [6.065, 10.438, 9.926], [0.753, 1.878, 3.488], [5.147, 2.806, 2.278], [6.109, 8.017, 0.891], [8.708, 9.177, 2.059], [2.251, 2.565, 8.24], [1.107, 2.885, 0.834], [4.461, 7.921, 9.206], [1.902, 8.459, 9.369], [10.347, 0.971, 9.955], [10.765, 9.516, 0.111], [0.275, 5.536, 0.46], [4.85, 3.222, 8.209], [6.656, 9.658, 6.301], [0.675, 4.346, 6.593], [10.21, 7.848, 8.748], [2.815, 6.834, 3.026], [7.713, 0.184, 4.238], [1.336, 6.792, 0.442], [8.514, 10.159, 7.953], [0.521, 3.757, 9.124], [3.271, 10.684, 8.798], [8.996, 5.732, 9.142], [0.606, 10.173, 7.615], [6.417, 5.474, 10.723], [0.897, 4.263, 3.842], [5.083, 0.132, 4.607], [6.594, 3.884, 8.796], [6.156, 1.287, 6.811], [10.501, 5.75, 7.206], [9.827, 6.724, 2.499], [7.913, 0.383, 0.815], [3.16, 5.338, 7.821], [5.933, 2.576, 0.598], [1.535, 7.599, 6.907], [8.736, 6.461, 1.074], [3.677, 0.66, 7.214], [7.69, 7.497, 8.077]], "Si": [[7.754, 2.152, 3.982], [9.939, 4.278, 3.986], [0.015, 0.667, 2.62], [2.172, 6.824, 4.776], [6.72, 5.421, 3.207], [3.761, 8.299, 5.629], [10.455, 1.57, 6.145], [5.333, 6.758, 5.728], [5.713, 7.828, 3.446], [7.806, 4.206, 6.424], [2.338, 9.922, 4.892]]}}, "structure_relaxed_by_dft": {"cubic_cell_side_angstrom": 10.817, "positions_angstrom": {"B": [[0.442, 7.934, 6.467], [2.21, 10.798, 0.265], [3.775, 4.228, 4.129], [8.402, 9.955, 4.498], [2.685, 2.821, 7.182], [0.231, 7.312, 4.799], [1.898, 3.769, 4.442], [3.286, 4.47, 6.967], [0.42, 9.24, 5.174], [10.083, 6.621, 6.518], [8.819, 4.806, 9.8], [1.757, 3.912, 6.234], [1.887, 2.07, 3.993], [7.291, 4.763, 0.05], [1.04, 9.416, 0.637], [9.984, 8.087, 7.61], [1.591, 10.444, 1.926], [7.593, 9.107, 5.925], [4.656, 2.829, 3.335], [9.564, 3.809, 1.948], [8.127, 6.61, 4.256], [1.779, 7.82, 0.852], [4.979, 10.351, 1.503], [8.26, 7.747, 7.049], [8.959, 9.452, 7.125], [5.857, 3.627, 5.983], [4.562, 4.898, 5.646], [4.461, 3.031, 7.158], [2.821, 4.971, 5.357], [2.734, 7.863, 2.315], [9.684, 1.969, 1.55], [1.638, 2.18, 5.772], [9.696, 6.081, 4.817], [4.194, 8.701, 10.094], [1.2, 8.737, 2.273], [9.788, 10.433, 5.719], [9.041, 8.86, 3.193], [2.794, 1.008, 4.952], [3.382, 1.428, 3.319], [4.577, 1.192, 4.761], [9.209, 2.878, 7.116], [7.59, 4.255, 1.674], [5.447, 1.947, 6.174], [7.274, 7.363, 5.617], [10.225, 4.712, 0.509], [7.939, 2.031, 9.867], [8.72, 5.411, 0.681], [9.059, 2.936, 5.303], [9.758, 1.888, 10.49], [8.291, 1.499, 0.64], [8.988, 3.239, 8.892], [5.522, 4.159, 4.32], [3.486, 10.314, 9.913], [10.735, 3.094, 0.659], [5.148, 8.721, 0.752], [10.778, 8.57, 3.476], [7.035, 2.968, 0.383], [7.449, 3.645, 9.51], [2.377, 8.957, 10.333], [5.111, 10.151, 10.556], [3.97, 0.49, 0.446], [10.691, 9.522, 6.907], [5.892, 2.468, 4.601], [2.925, 3.116, 3.067], [10.37, 3.512, 9.832], [3.321, 0.174, 2.091], [4.231, 8.846, 2.299], [8.184, 2.671, 2.055], [10.08, 10.096, 4.011], [3.507, 8.102, 0.765], [8.445, 6.161, 6.009], [7.501, 8.433, 4.226], [2.662, 9.496, 2.95], [3.703, 1.492, 6.439], [9.771, 7.173, 3.477]], "H": [[4.144, 1.655, 0.291], [2.621, 3.544, 2.0], [7.444, 1.155, 9.234], [5.884, 10.78, 2.152], [1.586, 0.859, 10.583], [6.065, 10.486, 9.939], [0.762, 1.873, 3.497], [5.152, 2.885, 2.256], [6.122, 8.037, 0.869], [8.731, 9.042, 2.055], [2.254, 2.537, 8.253], [1.072, 2.902, 0.872], [4.425, 7.989, 9.17], [1.879, 8.533, 9.336], [10.336, 0.951, 10.037], [10.789, 9.524, 0.119], [0.308, 5.473, 0.604], [4.822, 2.984, 8.289], [6.63, 9.702, 6.303], [0.72, 4.329, 6.618], [10.185, 7.824, 8.75], [2.851, 6.845, 3.034], [7.768, 0.187, 4.151], [1.322, 6.847, 0.366], [8.517, 10.135, 7.995], [0.574, 3.648, 9.232], [3.285, 10.732, 8.824], [8.955, 5.76, 9.101], [0.561, 10.201, 7.617], [6.358, 5.497, 10.724], [0.934, 4.331, 3.882], [5.061, 0.106, 4.596], [6.556, 3.805, 8.737], [6.221, 1.246, 6.753], [10.562, 5.734, 7.148], [10.046, 6.569, 2.495], [7.883, 0.391, 0.799], [3.284, 5.254, 7.863], [5.909, 2.626, 0.491], [1.53, 7.611, 6.936], [8.679, 6.57, 0.951], [3.675, 0.562, 7.171], [7.627, 7.542, 8.04]], "Si": [[7.749, 2.161, 3.965], [9.858, 4.263, 3.99], [10.79, 0.61, 2.617], [2.166, 6.814, 4.962], [6.72, 5.477, 3.157], [3.76, 8.355, 5.674], [10.388, 1.568, 6.095], [5.331, 6.81, 5.692], [5.664, 7.835, 3.422], [7.805, 4.233, 6.412], [2.311, 9.914, 4.866]]}}, "run_times": ["melt and quenches on learned NEPs in LAMMPS, and an anneal on PET-MAD-S 1.6, 6 runs (127 to 132 atoms): 6,741 to 9,140 s each on 4 vCPUs (AMD EPYC).", "r²SCAN+rVV10 relaxation in VASP, 5 runs (127 to 132 atoms): 576 to 1,699 s each on 16 vCPUs (AMD EPYC, Intel Xeon).", "r²SCAN response to a field in VASP, 2 runs (127 to 130 atoms): 792 to 931 s each on 16 vCPUs (AMD EPYC).", "r²SCAN+rVV10 force constants in VASP, with no result: 570 s on 16 vCPUs (AMD EPYC).", "r²SCAN+rVV10 elastic constants in VASP, 5 runs (127 to 132 atoms): 668 to 1,396 s each on 16 vCPUs (AMD EPYC, Intel Xeon).", "HSE06 levels in VASP, 3 runs (127 to 132 atoms): 59 to 90 s each on 16 vCPUs (AMD EPYC).", "r²SCAN optical spectrum in VASP, 3 runs (127 to 132 atoms): 231 to 292 s each on 16 vCPUs (AMD EPYC).", "r²SCAN response to a field in VASP (again, by damped steps, as the Born charges had missed their sum rule) (130 atoms): 2,049 s on 16 vCPUs (AMD EPYC).", "r²SCAN+rVV10 force constants in VASP (130 atoms): 1,176 s on 16 vCPUs (Intel Xeon).", "r²SCAN response to a field in VASP, with no result: 66 s on 16 vCPUs (AMD EPYC)."]}